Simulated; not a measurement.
{"formula": "ZnS", "space_group": "P3m1", "property": "band gap", "method": {"name": "HSE06, without phonons or spin–orbit coupling, but for the values that name the coupling", "program": "dft", "known_error": "In our tests on 150 semiconductors to which it gave 1 to 4 eV, HSE06 missed the measured gap by 0.3 eV on average, and was up to about 1 eV too narrow in ionic ones."}, "values": {"band_gap_eV": 3.4, "gap_type": "direct", "valence_top_at": "Γ", "conduction_bottom_at": "Γ", "least_direct_gap_eV": 3.4, "band_gap_with_spin_orbit_eV": 3.38}, "measured": ["Measured on ZnS (cubic, F-43m): band gap 3.68 eV (298 K).", "Measured on ZnS (sphalerite, F-43m): band gap 3.7 eV (0 K).", "Measured on ZnS (sphalerite, F-43m): band gap 3.6 eV (at Γ).", "Measured on ZnS (β, zincblende, F-43m): band gap 3.84 eV."], "structure": {"cell": {"a": 3.809, "c": 43.626}, "sites": [["Zn", "1a", 0, 0, 0], ["Zn", "1a", 0, 0, 0.143], ["Zn", "1a", 0, 0, 0.286], ["Zn", "1a", 0, 0, 0.5715], ["Zn", "1a", 0, 0, 0.7144], ["Zn", "1b", "1/3", "2/3", 0.0714], ["Zn", "1b", "1/3", "2/3", 0.2145], ["Zn", "1b", "1/3", "2/3", 0.4287], ["Zn", "1b", "1/3", "2/3", 0.643], ["Zn", "1b", "1/3", "2/3", 0.8572], ["Zn", "1c", "2/3", "1/3", 0.3573], ["Zn", "1c", "2/3", "1/3", 0.5002], ["Zn", "1c", "2/3", "1/3", 0.7858], ["Zn", "1c", "2/3", "1/3", 0.9287], ["S", "1a", 0, 0, 0.0535], ["S", "1a", 0, 0, 0.1966], ["S", "1a", 0, 0, 0.3395], ["S", "1a", 0, 0, 0.625], ["S", "1a", 0, 0, 0.7679], ["S", "1b", "1/3", "2/3", 0.125], ["S", "1b", "1/3", "2/3", 0.2681], ["S", "1b", "1/3", "2/3", 0.4823], ["S", "1b", "1/3", "2/3", 0.6966], ["S", "1b", "1/3", "2/3", 0.9108], ["S", "1c", "2/3", "1/3", 0.4108], ["S", "1c", "2/3", "1/3", 0.5537], ["S", "1c", "2/3", "1/3", 0.8393], ["S", "1c", "2/3", "1/3", 0.9822]], "relaxed_in": "r²SCAN", "starting_structure": "a calculated one from the Materials Project"}, "ground_state": {"method": "r²SCAN", "program": "dft", "energy_above_hull_meV_per_atom": 0, "band_gap_eV": 2.73, "magnetic_order": "none"}, "notes_on_the_results": {"notes": ["The gap with spin–orbit coupling is HSE06's, less the 0.02 eV that the coupling takes from the gap in r²SCAN on this structure."]}, "run_times": {"this_property": ["HSE06 single point (28 atoms, 36 k-points): 3.4 min on 16 vCPUs (Intel Xeon).", "r²SCAN+SOC single point with band energies (28 atoms, 36 k-points, with a search for the band edges): 17 min on 16 vCPUs (Intel Xeon).", "Together these used 5.3 vCPU-hours.", "Of these, the runs added for a study of the band edges with spin–orbit coupling used 4.5 vCPU-hours."]}}